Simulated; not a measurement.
{"fragment": "H", "formula": "H", "covered_by": "CN*, 4 in the cell, or 3.9 a nm²", "face": "Ru(0001)", "about": "Part of a network of reactions for the thermal atomic layer deposition of Ru on itself. The slab was cut from the crystal at rev-vdW-DF2's lattice (a = 2.711, c = 4.276 Å), and is 6.4 Å thick, with its lowest 50% of atoms held. In rev-vdW-DF2's tests of this slab with Cl, CO and an adatom, a finer k-mesh than the energies' moved an energy of adsorption by up to 0.01 eV (0.5%), a wider cell (where the site was the same) by 0.01 eV (0.6%), and more held layers by 0.07 eV (3.3%), where the percentages are of those energies' mean size.", "method": "Plane-wave PAW DFT in our DFT code. rev-vdW-DF2 made the structures and vibrations, from starts that learned potentials proposed, and r²SCAN+rVV10, optB88-vdW and RPBE are single points on those structures. optB88-vdW is close kin to rev-vdW-DF2, so their agreement shows little. RPBE has no dispersion, so it binds large fragments too weakly, to the slab and to each other. A star marks what is adsorbed. Energies are electronic, with no zero-point energy unless they say so. PET-MAD ran with D3 dispersion. The slab is Ru64, with its lowest 32 atoms held, in a cell of 1.02 nm² by 22.5 Å, with a dipole correction. Its k-mesh is 2×2 shifted for structures and 3×3 shifted for energies, which are extrapolated from a Gaussian smearing of 0.2 eV. Each energy had a search for lower electronic states. rev-vdW-DF2's also tested for a magnet, and the other methods have spin only where it found one. In a bond or a structure the slab's atoms are marked (s) and the layer's (l), and z is from the slab's highest atom under the layer alone. Atoms count as bonded within 1.22 times the sum of their covalent radii plus 0.1 Å, and hollows of different stacking aren't told apart. Wavenumbers are with the slab held still, so by the reduced mass the stretch of a bond to one of its atoms is too low, by up to about half where that atom is much the lighter. The layer is held still too, so the stretch of a heavy atom's bond to one of its light atoms can be several times too low. The layer's copies are spectators, and whatever the equation names is added to them. Every structure has that same count, which stay whole on the slab but are arranged anew, and its energy is taken against the layer alone, as its own search arranged it, which needn't be the lowest way. What is added can squeeze the spectators into the rest of a small cell, which can cost more than on a wide face at this coverage. Only a metal atom that is added, bare or in a complex, may bond to spectators, and not if one of its ligands is their like. Any other bond to one counts as another species, and so as another step. Whether such a layer would form, or last at a process's temperature, isn't tested here.", "the_layer_alone_in_rev-vdW-DF2": {"copies_by_their_bonds": {"C to 3 Ru; N to 2 Ru": 4}}, "known_errors": ["Against 9 binding energies of H, O and small molecules on Ru, Rh and Ir, derived from measurements, the mean absolute error was 0.33 eV (29% of the mean size) in rev-vdW-DF2, 0.49 (43%) in r²SCAN+rVV10, 0.33 (29%) in optB88-vdW and 0.29 (25%) in RPBE. In rev-vdW-DF2, all of them were too strong. RPBE's error is mostly that of NH₃ and two alkanes, which it binds too weakly or not at all. In rev-vdW-DF2, 7 differences between them of over 0.2 eV (0.61 on average) were 25% off, and 100% had the right sign. So rev-vdW-DF2 missed our pass mark (0.2 eV and 25%, with differences under 50% off and 85% right in sign). Trends between faces are barely tested. No measured case had a halogen, a precursor or a large ligand, or was on Mo or a compound.", "That check is of clean faces. Among spectators only two values were checked, water's binding among O on Ru and CO's barrier to burning among O on Rh (with 0.44 of a layer, against the measured 0.5), and the mean absolute error was 0.18 eV (20% of the mean size) in rev-vdW-DF2, 0.33 (37%) in r²SCAN+rVV10, 0.18 (21%) in optB88-vdW and 0.27 (30%) in RPBE. These are too few for a pass.", "A lower arrangement may exist. A fragment that is no step's reactant has seldom had such a start.", "Of 161 random states and tops on covered faces, a search twice as long from another seed found one lower by over 0.1 eV for 29 (18%), by 1.12 eV at most, and only a higher one for 25. It found one for 1 of the 2 that had none.", "In 14 random cases with no spin in the narrower cells, VASP's r²SCAN+rVV10 gave the saddles' heights over their two ends within 0.008 eV of this program's on average (1.0% of their mean size), and 0.04 eV at worst."], "search": "The learned potential PET-MAD relaxed 56 starts, and then 32 changes to the lowest. Another learned potential relaxed the lowest again. DFT relaxed 3 of the proposed structures.", "reaction": "0.5 H2(g) → H*", "its_energy_eV": {"covered": {"rev-vdW-DF2": -0.48, "r²SCAN+rVV10": -0.58, "optB88-vdW": -0.42, "RPBE": -0.32, "range": "0.26 eV, 58% of their mean size (0.16 eV without RPBE)", "signs": "agree"}, "clean": {"rev-vdW-DF2": -0.62, "r²SCAN+rVV10": -0.73, "optB88-vdW": -0.56, "RPBE": -0.47}}, "rise_from_the_clean_face_eV": {"rev-vdW-DF2": 0.14, "r²SCAN+rVV10": 0.15, "optB88-vdW": 0.14, "RPBE": 0.15, "range": "0.01 eV, 7% of their mean size (0.01 eV without RPBE)", "signs": "agree"}, "in_rev-vdW-DF2": {"bonded": "H to 3 Ru", "bonded_on_the_clean_face": "H to 3 Ru", "bonds_to_the_slab_Å": {"H1–Ru(s)": [1.84, 1.9, 1.92]}, "bader_charge_e": -0.21, "work_function_eV": {"the_layer_alone": 6.03, "with_it": 6.02}, "wavenumbers_cm-1": "725 841 1196", "to_the_nearest_spectators_Å": ["H1–C(l) 2.97", "H1–N(l) 2.98", "H1–N(l) 3.43"], "structure_Å": "H1 0.00 0.00 1.06; Ru(s) -1.31 0.81 -0.05; Ru(s) 0.01 -1.53 0.04; Ru(s) 1.39 0.79 0.01; C(l) 0.03 -2.95 1.42; N(l) 2.78 0.70 1.87; N(l) -1.37 3.04 1.87"}, "run_times": ["a search for a fragment's layers with the learned potential PET-MAD (92 atoms): 2,597 s on 16 vCPUs (AMD EPYC).", "anneals by molecular dynamics, and relaxations with a learned potential, and not DFT (72 atoms): 76 s on one shared H100.", "relaxations with a learned potential, and not DFT, 2 runs (72 to 73 atoms): 1 s each on one shared H100.", "rev-vdW-DF2 relaxation of a slab in our DFT code, 7 runs (72 to 73 atoms): 41 to 110 s each on 16 vCPUs (AMD EPYC, Intel Xeon).", "rev-vdW-DF2 single point on a slab in our DFT code, with a search for lower electronic states, 3 runs (72 to 73 atoms): 35 to 255 s each on 16 vCPUs (AMD EPYC, Intel Xeon).", "a search for a fragment's poses with the learned potential PET-MAD (65 atoms): 41 s on 16 vCPUs (AMD EPYC).", "a search for a fragment's poses among spectators with the learned potential PET-MAD (73 atoms): 290 s on 16 vCPUs (Intel Xeon).", "r²SCAN+rVV10 single point on a slab in our DFT code, with a search for lower electronic states, 2 runs (72 to 73 atoms): 113 to 321 s each on 16 vCPUs (AMD EPYC, Intel Xeon).", "optB88-vdW single point on a slab in our DFT code, with a search for lower electronic states, 2 runs (72 to 73 atoms): 60 to 70 s each on 16 vCPUs (AMD EPYC).", "RPBE single point on a slab in our DFT code, with a search for lower electronic states, 2 runs (72 to 73 atoms): 32 to 38 s each on 16 vCPUs (AMD EPYC).", "rev-vdW-DF2 force constants of an adsorbate by finite differences in our DFT code (73 atoms): 90 s on 16 vCPUs (Intel Xeon)."]}